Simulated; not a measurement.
{"formula": "K2PdBi2", "space_group": "Cmcm", "property": "refractive index and optical absorption", "method": {"name": "r²SCAN+rVV10 by independent particles, moved to HSE06's gap, without excitons, local fields, phonons or spin–orbit coupling", "program": "dft", "known_error": "In our tests on 54 crystals with direct gaps over 1.2 eV, it missed the refractive index measured below the gap by 3% on average, while Abbe numbers were about a quarter too high, and absorption near the edge was often only half the measured."}, "notes": ["If p, d or f levels of Bi form a band edge, spin–orbit coupling mixes them, which can brighten a weak or forbidden transition, though not one that parity forbids, and can shrink the spread between polarisations.", "The onsets share the error of HSE06's gap. In our tests on nine compounds of Pd, Pt or Ir without moments, none an oxide, fluoride or chloride, HSE06 missed the measured gap by 0.3 eV on average, either way.", "Coordinates of k are in the reciprocal axes of the conventional cell.", "The remaining notes are on the crystal's structure and ground state.", "Without spin–orbit coupling, the gap in r²SCAN+rVV10 of a compound of Pb, Bi or Po can be far wider than the real one, as it is in PbTe and Bi₂Te₃."], "caution": "Some of these results are doubtful; see the notes after them.", "structure": {"cell": {"a": 7.07, "b": 14.648, "c": 6.439}, "sites": [["K", "4c", 0, 0.19, 0.25], ["K", "4c", 0, 0.5989, 0.25], ["Pd", "4a", 0, 0, 0], ["Bi", "8g", 0.2113, 0.8877, 0.25]], "relaxed_in": "r²SCAN+rVV10", "starting_structure": "a calculated one, made by putting other elements into a structure from the Materials Project or the Crystallography Open Database and relaxing it with the learned potential PET-OMat"}, "values": {"refractive_index_at_long_wavelengths": 3.83, "electronic_permittivity": 14.7, "refractive_index_at_589_nm": 2.95, "refractive_index_at_589_nm_by_polarisation": {"along a": 2.78, "along b": 2.89, "along c": 3.19}, "birefringence_at_long_wavelengths": 1.242, "birefringence_at_589_nm": 0.404, "abbe_number": null, "onset_of_direct_absorption_at_1_per_μm_eV": 0.91, "onset_above_band_gap_eV": 0.23, "onset_of_direct_absorption_at_10_per_μm_eV": 0.98, "direct_absorption_at_589_nm_per_μm": 54, "efficiency_of_an_ideal_solar_cell_0.5_μm_thick_by_direct_absorption_percent": 19.0}, "ground_state": {"method": "r²SCAN+rVV10", "program": "dft", "energy_above_hull_meV_per_atom": 0, "magnetic_order": "none"}, "notes_on_the_results": {"notes": ["Every transition is moved up by 0.36 eV, which makes the least direct gap 0.85 eV, as in HSE06. The band gap in HSE06 is 0.68 eV, and without phonons nothing is absorbed between the two.", "The transition across r²SCAN+rVV10's least direct gap, at a point near k = (0.48, 0, 0), is forbidden or nearly so: its Kane energy 2|p|²/m is under 0.01 eV. The first transition at that point whose mean Kane energy is 1 eV or more lies 0.08 eV higher.", "Some polarisation reaches 1 per μm at 0.90 eV, and at 1.21 eV all of them do, a spread of 0.31 eV. By axis, it is first reached at 0.90 eV along a, 1.21 eV along b and 1.21 eV along c.", "Up to 8 eV, the mean ε₂, smoothed by 0.1 eV, has peaks of 19 at 1.9 eV and 8.0 at 3.5 eV.", "Light of 589 nm lies above the direct gap, so the index there is the real part of a complex one, which we haven't tested and which can change fast with the wavelength. The mean index doesn't rise from 656 nm to 486, where it is 3.99 and 2.14, so it has no Abbe number.", "Sunlight (AM1.5G) offers 61.1 mA/cm² above the band gap of 0.68 eV, of which a film 500 nm thick on a mirror, with no reflection at its front, absorbs 52.0 by direct transitions. With only the radiative loss of a perfect absorber with that gap, a film's efficiency would be 19.0%.", "Spin–orbit coupling, which is left out, widens the least direct gap by 0.16 eV, and may move the onsets by as much."]}, "run_times": {"this_property": ["HSE06 single point with band energies (10 atoms, 48 k-points, bands at 5 k-points): 39 s on 16 vCPUs (AMD EPYC).", "r²SCAN+rVV10 single point with independent-particle optics (10 atoms, 90 k-points, 134 bands, k·p interpolation between the k-points): 96 s on 4 vCPUs (Intel Xeon).", "r²SCAN+rVV10 single point with independent-particle optics (10 atoms, 90 k-points, 1 k-point for the optics, 24 empty bands): 55 s on 4 vCPUs (Intel Xeon).", "Together these used 20 vCPU-minutes."]}}